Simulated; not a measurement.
{"material": "amorphous Hf₅₉Si₃₀Al₁₁ oxide", "nominal_atomic_percent": {"Al": 3.74, "Hf": 20.03, "O": 66.04, "Si": 10.19}, "how_its_cells_were_made": "The learned potential PET-MAD-S 1.6 cooled 6 melts of about 100 atoms (starting temperature 4300 to 4500 K) at 96 to 99 K/ps, with its pressure corrected to DFT's, to 45% of their starting temperature, and then to 300 K in a few ps. VASP, in r²SCAN+rVV10 without spin, then relaxed each glass's atoms and volume at 0 K. Springs kept the hot anions from pairing. So fast a quench leaves more disorder than a real glass has, and the composition may really crystallise or unmix.", "cell": "Number 1 of 6. One cell's values scatter about the glass's.", "atoms_in_the_cell": {"Al": 4, "Hf": 20, "O": 66, "Si": 10}, "structure": {"method": "A learned potential's quench, last relaxed in r²SCAN+rVV10 by our DFT code.", "cubic_cell_side_angstrom": 10.945, "positions_angstrom": {"Al": [[2.35, 6.34, 5.31], [4.41, 7.77, 3.59], [7.06, 6.17, 7.17], [6.29, 2.07, 3.36]], "Hf": [[8.17, 9.45, 6.77], [3.12, 0.61, 9.95], [6.75, 1.4, 6.2], [8.92, 1.62, 9.57], [6.38, 2.07, 0.44], [1.37, 4.96, 7.69], [9.98, 5.08, 1.48], [6.46, 8.32, 10.18], [9.57, 1.29, 2.43], [4.87, 3.04, 8.54], [5.25, 4.76, 5.16], [7.31, 4.82, 10.1], [4.02, 6.2, 8.49], [9.48, 7.22, 9.25], [8.37, 4.16, 4.21], [10.2, 1.74, 6.25], [3.09, 1.68, 2.22], [0.97, 3.27, 4.18], [9.67, 8.64, 1.2], [7.93, 7.44, 4.44]], "O": [[3.11, 4.23, 8.31], [0.43, 5.04, 3.21], [9.21, 3.69, 9.7], [2.85, 3.15, 3.56], [7.09, 3.85, 0.84], [4.91, 7.73, 9.16], [9.63, 6.36, 4.65], [4.59, 1.99, 10.28], [2.19, 2.15, 0.27], [7.99, 8.11, 2.22], [3.89, 6.27, 4.47], [1.21, 0.2, 9.77], [6.84, 2.9, 9.46], [8.1, 4.82, 7.67], [6.11, 3.84, 3.65], [5.33, 4.87, 9.4], [2.59, 6.58, 7.0], [7.54, 1.42, 2.25], [6.03, 7.08, 3.24], [10.38, 1.37, 4.26], [10.52, 7.08, 2.26], [0.08, 7.84, 10.65], [3.44, 0.16, 6.07], [5.88, 1.2, 8.05], [1.22, 7.33, 4.45], [7.19, 7.71, 6.31], [2.02, 6.49, 9.38], [6.13, 10.33, 6.5], [9.97, 3.6, 5.32], [8.71, 9.12, 4.86], [3.33, 10.79, 0.93], [3.14, 0.25, 3.53], [10.0, 10.38, 1.88], [3.47, 8.24, 2.22], [9.03, 5.94, 10.93], [5.31, 5.85, 6.94], [5.29, 9.18, 0.57], [5.51, 0.9, 4.54], [9.85, 0.01, 8.67], [7.45, 6.79, 8.92], [8.75, 2.46, 7.58], [6.89, 9.7, 8.71], [8.57, 0.43, 6.28], [10.25, 1.76, 0.3], [1.49, 2.1, 5.8], [0.78, 2.17, 2.29], [10.4, 5.58, 8.31], [5.03, 1.97, 2.04], [1.03, 8.9, 8.59], [0.9, 0.2, 7.13], [0.46, 4.16, 0.48], [7.67, 2.34, 4.68], [9.38, 3.46, 2.54], [5.43, 3.16, 6.45], [0.04, 3.3, 7.71], [3.0, 1.67, 8.08], [8.07, 5.68, 2.66], [9.51, 8.4, 7.71], [7.64, 0.72, 10.66], [1.55, 4.77, 5.63], [4.26, 10.3, 8.84], [6.48, 6.56, 0.51], [8.53, 8.61, 10.53], [2.67, 8.68, 10.73], [7.17, 5.47, 5.31], [4.62, 9.21, 4.54]], "Si": [[1.53, 7.96, 9.85], [0.04, 6.55, 3.76], [3.71, 9.18, 0.95], [7.05, 6.76, 1.98], [5.64, 10.52, 8.07], [0.44, 10.44, 8.57], [2.3, 1.06, 6.75], [4.21, 10.76, 4.66], [0.69, 2.58, 0.68], [9.49, 4.05, 8.11]]}}, "density": {"method": "The volume that VASP's r²SCAN+rVV10 gave after the learned potential's quench.", "known_error": "It was 4% from the measured density (root mean square) in 45 oxide glasses and dense films.", "g_per_cm3": 6.35}, "thermal_conductivity": {"method": "Calculated by the harmonic theory of Allen and Feldman, in r²SCAN+rVV10 without spin, by our plane-wave PAW DFT code. That relaxed the cell's atoms again at its volume, to 0.003 eV/Å, and found its force constants by perturbation theory, at 500 eV and Γ. They were interpolated to 4×4×4 wavevectors, with the long-ranged forces of the Born charges. A mode's diffusivity sums its couplings to the others by the heat flux, and we gave that sum's delta function a Gaussian's standard deviation of 1.3 meV, which is four spacings of the lower half of the modes. The modes have Bose–Einstein statistics, and the structure is frozen at every temperature. Anharmonicity, the long free paths of sound waves, any electrons' heat and a film's interfaces are left out.", "known_error": "It usually reads low, and it failed its check on films. For about 55 bulk oxide glasses at room temperature, it gave a median 0.8 of the measured value, and 0.65 to 1.1 for eight in ten. About a quarter of those were measured as diffusivities, which we multiplied by our own heat capacities. For 19 oxide and nitride films the median was 0.8 too, but that range was 0.5 to 1.6, and it predicted the changes between one laboratory's films no better than assuming none. In–Zn and In–Ga–Zn oxides read 0.45 to 0.75, and no oxide of Hf or Zr could be checked. Other temperatures are nearly unchecked, and the cold values can be much lower still, as Si₃N₄'s was at 100 K.", "at_300_k_w_per_m_k": 0.62, "along_x_y_and_z_at_300_k_w_per_m_k": [0.614, 0.587, 0.659], "by_temperature_w_per_m_k": {"100 K": 0.301, "150 K": 0.414, "200 K": 0.502, "250 K": 0.569, "300 K": 0.62, "400 K": 0.687, "500 K": 0.727, "600 K": 0.752}}, "dielectric_response": {"method": "Perturbation theory in r²SCAN+rVV10 by our DFT code, on a shifted 2×2×2 mesh, with the ions' part from the harmonic modes at Γ. One soft mode can dominate that part in a cell.", "known_error": "These weren't themselves checked against measurements. In 356 oxide cells both constants were a median 2% above those of a method in VASP, whose static constant erred by about 25% against measured oxides. That one was 1.6 to 1.8 times too high for five of nine films with much La or Zr, and only 0.4 to 0.6 of the four highest measured constants, those of Nb₂O₅, SrTa₂O₆, LaLuO₃ and a bismuth borate.", "electronic_dielectric_constant": 3.36, "static_dielectric_constant": 11.0, "mean_born_charges_e": {"Al": 2.85, "Hf": 4.68, "O": -2.11, "Si": 3.42}}, "run_times": ["r²SCAN+rVV10 relaxation, perturbation theory with a field and Allen–Feldman sums in our DFT code (100 atoms): 680 s on 16 vCPUs (AMD EPYC)."]}